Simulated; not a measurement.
{"formula": "Cu2AuAlSe4", "space_group": "I-42m", "property": "Bader charges", "method": {"name": "r²SCAN, with Bader's analysis of the density", "program": "our DFT code", "known_error": "In our tests on over 100 crystals, our DFT code's and VASP's mean charges of an element differed by 0.01 e in the median, and by about 0.3 e at most, in perchlorates, where our DFT code's match a calculation with all the electrons."}, "notes": ["A Bader charge is not an oxidation state: in a salt it's usually smaller, and in an alloy it also counts how the atoms share the space.", "Our own script averages the atoms' charges, and gives any maximum of the density on a bond between two like atoms of a non-metal or metalloid to those atoms.", "Electrons between the atoms, as in an electride, count as an atom's unless the density has a maximum there.", "The values leave out spin–orbit coupling."], "values": {"mean_charges_e": {"Cu": 0.5, "Au": 0.1, "Al": 2.19, "Se": -0.82}, "mean_basin_volumes_Å3": {"Cu": 14.6, "Au": 25.2, "Al": 6.5, "Se": 29.1}}, "structure": {"cell": {"a": 5.673, "c": 11.023}, "sites": [["Cu", "4d", 0, 0.5, 0.25], ["Au", "2a", 0, 0, 0], ["Al", "2b", 0, 0, 0.5], ["Se", "8i", 0.2377, 0.2377, 0.3677]], "relaxed_in": "r²SCAN", "starting_structure": "a calculated one from the Alexandria database"}, "ground_state": {"method": "r²SCAN", "program": "our DFT code", "energy_above_hull_meV_per_atom": 79, "magnetic_order": "none"}, "run_times": {"this_property": ["Our DFT code, r²SCAN single point with Bader charges (8 atoms, 600 k-points): 38 s on 4 vCPUs (AMD EPYC)."]}}